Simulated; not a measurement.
{"formula": "Y3Cu3Ga8", "space_group": "C2/m", "property": "electric field gradients and quadrupole couplings", "method": {"name": "r²SCAN", "program": "dft", "known_error": "In our tests on 74 crystals, 83 quadrupole couplings of various elements lay typically 10% from the measured ones, and within 25% four times in five, though small ones can be far off."}, "notes": ["The gradients are for atoms at rest. Vzz is the tensor's principal value of largest size. A coupling is the size of eQVzz/h, for the isotope's tabulated quadrupole moment Q (Stone, IAEA, INDC(NDS)-0833, 2021). A site's number counts its element's sites in the structure's order."], "caution": "Some of these results are doubtful; see the notes after them.", "values": {"sites": {"Y1": {"Vzz_1e21_V_per_m2": 4.36, "asymmetry": 0.86}, "Y2": {"Vzz_1e21_V_per_m2": 3.01, "asymmetry": 0.41}, "Cu1": {"Vzz_1e21_V_per_m2": -1.56, "asymmetry": 1.0, "isotope": "63Cu", "quadrupole_coupling_size_MHz": 8.3, "highest_NQR_line_MHz": 4.79}, "Cu2": {"Vzz_1e21_V_per_m2": 0.79, "asymmetry": 0.98, "isotope": "63Cu", "quadrupole_coupling_size_MHz": 4.2, "highest_NQR_line_MHz": 2.41}, "Ga1": {"Vzz_1e21_V_per_m2": -6.24, "asymmetry": 0.44, "isotope": "69Ga", "quadrupole_coupling_size_MHz": 25.8, "highest_NQR_line_MHz": 13.3}, "Ga2": {"Vzz_1e21_V_per_m2": 7.95, "asymmetry": 0.95, "isotope": "69Ga", "quadrupole_coupling_size_MHz": 32.9, "highest_NQR_line_MHz": 18.7}, "Ga3": {"Vzz_1e21_V_per_m2": 1.2, "asymmetry": 0.74, "isotope": "69Ga", "quadrupole_coupling_size_MHz": 4.97, "highest_NQR_line_MHz": 2.7}, "Ga4": {"Vzz_1e21_V_per_m2": -5.02, "asymmetry": 0.82, "isotope": "69Ga", "quadrupole_coupling_size_MHz": 20.8, "highest_NQR_line_MHz": 11.5}}}, "structure": {"cell": {"a": 15.521, "b": 4.173, "c": 9.519, "beta": 127.3}, "sites": [["Y", "2a", 0, 0, 0], ["Y", "4i", 0.3065, 0, 0.3143], ["Cu", "2c", 0, 0, 0.5], ["Cu", "4i", 0.345, 0, 0.7055], ["Ga", "4i", 0.1444, 0, 0.8626], ["Ga", "4i", 0.1487, 0, 0.4234], ["Ga", "4i", 0.3448, 0, 0.9594], ["Ga", "4i", 0.5004, 0, 0.3029]], "relaxed_in": "r²SCAN", "starting_structure": "a calculated one from the Alexandria database"}, "ground_state": {"method": "r²SCAN", "program": "dft", "energy_above_hull_meV_per_atom": 58, "magnetic_order": "none"}, "notes_on_the_results": {"notes": ["At Cu1, a coarser mesh of k-points changes the gradient by 5%.", "At Cu2, a coarser mesh of k-points changes the gradient by 11%.", "By Löwdin's projections, Cu1's d orbitals hold 9.71 electrons, and dxy + dx²−y² − (dxz + dyz)/2 − dz² is 0.00, with z along the axis of Vzz; Cu2's d orbitals hold 9.68 electrons, and dxy + dx²−y² − (dxz + dyz)/2 − dz² is +0.01, with z along the axis of Vzz. These counts move charge from anions to cations, so they compare only between sites with like neighbours, and to about 0.03 electron. A positive imbalance makes Vzz more positive, but uneven p orbitals, which aren't counted, often outweigh it.", "At Y1, Y2, Ga1, Ga2, Ga3 and Ga4, a coarser mesh of k-points may change the gradient by up to a quarter, or by 0.04 × 10²¹ V/m² where it is small.", "Where the asymmetry is near 1, Vzz's sign and axis say little.", "The remaining notes are on the crystal's structure and ground state.", "Another structure of this formula, one built by analogy with a form of Lu₃Cu₃Ga₈, in space group Immm, lies 23 meV per atom below the crystal."]}, "run_times": {"this_property": ["r²SCAN single point with electric field gradients, 2 runs (14 atoms): 31 s (400 k-points) and 41 s (768 k-points) on 16 vCPUs (Intel Xeon).", "r²SCAN single point (14 atoms, 400 k-points): 56 s on 16 vCPUs (Intel Xeon).", "Together these used 34 vCPU-minutes."]}}